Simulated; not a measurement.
{"property": "migration barrier, by several methods", "host": "GaN", "host_structure": "wurtzite", "defect": "interstitial Si", "charge": 2, "unpaired_electrons": 0, "definition": "The highest point of the lowest path that was found on which the guest can travel without end in at least one direction, counted from the defect's lowest form (a form is a relaxed local minimum), at a fixed charge and spin. As for diffusion in equilibrium, the path needn't pass through that form, though a guest that starts there has to get out of it first. The guest may take a host atom's site while that atom stays beside it (within 3.3 Å for the lowest form, unless the path has a lower one, and about 4.7 Å on the way, or 0.3 Å more in the larger cell). It leaves out the energy to form the defect, and any trapping at others. That path is r²SCAN's, for travel within the (0 0 1) plane. A rough first look in r²SCAN tried the charges +4, +2 and 0. This one was taken as the lowest of those over part of the gap. It needn't be the stable one at a given Fermi level.", "in_every_method": "The structures are r²SCAN's, in fixed supercells on the host's r²SCAN lattice, and the other methods' values are at those. A method shares the doubts of those that it builds on. There is no zero-point, thermal or spin–orbit term, and the two functionals have no added dispersion term. The values are for supercells with no spin polarisation, and a state with opposite moments on two parts of the defect can be lower. A charged cell has a uniform background, and no correction, which would nearly cancel in a barrier.", "check_against_measurements": "Only the two functionals were set against measurements of anything like this defect. The search can miss a lower form or path, which no later method would mend, and a measured barrier can include trapping or be along a harder direction.", "methods": [{"method": "r²SCAN", "program": "dft", "how": "Plane-wave PAW DFT, on the host's r²SCAN lattice, with the supercell fixed and all atoms free. Forms were relaxed from many starts and joined by climbing-image elastic bands, in r²SCAN at 420 eV, in 96 sites with one mean-value k-point. The search then went on from its low forms and hops in 300 sites with one mean-value k-point. In all it took 173 relaxations and 184 bands in r²SCAN. r²SCAN's barrier is from single points on the deciding structures, at 520 eV with 2×2×2 k-points. Those runs were made earlier, and aren't among the times below.", "known_error": "It missed 10 loosely measured barriers of interstitials, most in nitrides, by 0.43 eV on average (at worst 1.15 too low).", "doubts": ["Some of these results are doubtful; see the notes after them."], "barrier_eV": 1.25, "notes_on_the_results": {"doubts": ["In r²SCAN a form with the displaced host atom further from the guest, or the host further rearranged, lies up to 0.3 eV below the lowest compact form. It isn't the zero here, so the barrier may be too low by that much, or the defect may break up before it travels."]}}, {"method": "HSE06", "program": "dft", "how": "r²SCAN's value, plus the change from r²SCAN to HSE06 in self-consistent single points, in 96 sites at 520 eV with one mean-value k-point.", "known_error": "With its own structures it did about as well as r²SCAN on those.", "barrier_eV": 1.25}, {"method": "RPA+ on r²SCAN's orbitals", "program": "dft", "how": "r²SCAN's value, plus the change from r²SCAN to exact exchange with random-phase correlation and a local short-range correction, evaluated once on r²SCAN's orbitals. That is for the whole cell of 96 sites at 500 eV, without the cores' correlation, at the one k-point (½, ½, 0).", "known_error": "It wasn't checked on this sort of defect, and was no nearer than r²SCAN to other guests' measured barriers. Another k-point moved its change by up to 0.24 eV in a test with a small gap, and by 0.03 or less in four others.", "barrier_eV": 1.11, "each_run_with_its_scf": ["28.8 minutes on 32 vCPUs, with 26 GiB", "28.7 minutes on 32 vCPUs, with 26 GiB"]}, {"method": "RPA+ on HSE06's orbitals", "program": "dft", "how": "HSE06's value, plus the change from HSE06 to exact exchange with random-phase correlation and a local short-range correction, evaluated once on HSE06's orbitals. That is for the whole cell of 96 sites at 500 eV, without the cores' correlation, at the one k-point (½, ½, 0).", "known_error": "It wasn't checked on this sort of defect, and was no nearer than r²SCAN to other guests' measured barriers. Other k-points moved its change by up to 0.05 eV in five hops in Si and Ge.", "barrier_eV": 1.14, "each_run_with_its_scf": ["35.0 minutes on 32 vCPUs, with 34 GiB", "40.3 minutes on 32 vCPUs, with 34 GiB"]}, {"method": "CCSD(T) embedded in RPA+", "program": "dft", "how": "The value in RPA+ on HSE06's orbitals, plus the change when coupled cluster with singles, doubles and perturbative triples replaces it for 82 electrons on and around 1 Si, 5 N and 4 Ga, in the same cell and at the same k-point. It keeps about 8 to 11 virtual natural orbitals for each occupied one, with an MP2 correction for more. The rest of the crystal stays in RPA+.", "known_error": "It wasn't checked on this sort of defect, and was no nearer than r²SCAN to other guests' measured barriers. A larger region or more virtual orbitals moved it by up to 0.03 eV in five simple closed-shell hops.", "barrier_eV": 1.19, "each_run_with_its_scf_and_rpa": ["149.5 minutes on 60 vCPUs, with 52 GiB", "127.0 minutes on 60 vCPUs, with 53 GiB"]}], "warnings_in_those_runs": {"correlation_precision": "With these settings, the correlated method runs partly below double precision."}, "structures": {"about": "r²SCAN's places in the smaller cell, in Å, of the atoms near the change, at the minimum and then at the saddle, where like atoms are paired by nearness. The saddle needn't lie beside the minimum, so the arrows needn't show a single hop, and an atom's periodic image may be nearer to the guest than the place that is shown. A star marks CCSD(T)'s region.", "unit_cell_ang": [[3.183, 0.0, 0.0], [-1.591, 2.757, 0.0], [0.0, 0.0, 5.183]], "supercell_ang": [[0.0, 0.0, -10.367], [9.549, -5.513, 0.0], [-9.549, -5.513, 0.0]], "atoms": ["Si* 0.00 0.00 0.00 → -0.38 0.74 0.40", "N* -1.45 -0.96 -0.29 → -1.96 -1.40 -1.20", "Ga* -0.33 -1.80 -1.62 → -0.19 -0.81 -1.14", "N* 0.06 -0.04 1.73 → 0.05 0.07 1.92", "N* -0.02 1.56 -0.82 → 0.03 1.95 -0.77", "N* 1.36 -0.96 -0.76 → 1.65 -1.20 -1.03", "Ga* -1.73 -3.03 -0.03 → -1.70 -3.05 -0.29", "Ga* -1.57 -1.13 -3.41 → -1.82 -1.20 -3.10", "Ga* -3.21 -0.11 -0.21 → -3.21 -0.19 -0.32", "N* -0.06 -3.76 -0.90 → -0.03 -3.81 -0.93", "N 0.04 -0.03 -3.72 → -0.06 -0.19 -3.31", "N -1.62 2.63 1.67 → -1.55 2.56 1.67", "Ga -0.05 -3.87 -3.03 → -0.02 -3.84 -2.89", "Ga 1.57 -1.03 -3.09 → 1.70 -1.14 -2.99", "Ga -1.63 2.61 -0.26 → -1.73 2.77 -0.30", "Ga 0.00 1.82 2.34 → 0.08 1.91 2.61", "Ga -1.62 -1.04 2.27 → -1.61 -1.06 2.35", "Ga 1.62 -2.94 -0.18 → 1.60 -2.97 -0.27", "N -1.67 -3.05 -3.74 → -1.63 -3.01 -3.61", "N -3.23 -0.11 1.73 → -3.17 -0.15 1.65", "N -3.21 -3.81 -0.93 → -3.29 -3.91 -0.94", "N -4.75 -1.05 -0.92 → -4.83 -1.07 -0.92", "N -1.63 -2.95 1.84 → -1.59 -2.87 1.66", "N 1.59 -2.91 -3.54 → 1.57 -2.95 -3.55", "Ga 1.59 2.63 -0.27 → 1.68 2.75 -0.21", "N -3.19 -0.16 -3.56 → -3.29 -0.12 -3.58", "Ga 1.64 -1.06 2.33 → 1.62 -1.04 2.36", "Ga -0.02 1.68 -2.88 → -0.02 1.72 -2.81", "N 1.60 2.65 1.66 → 1.62 2.68 1.75", "Ga 3.17 -0.11 -0.27 → 3.13 -0.15 -0.27", "N -3.20 1.69 -0.92 → -3.20 1.68 -0.92", "Ga -3.21 -3.84 -2.91 → -3.23 -3.86 -2.89"]}, "run_times": ["r²SCAN single point, in the DFT code, 2 runs (97 atoms): 11 to 12 s each on 16 vCPUs (AMD EPYC).", "HSE06 single point, in the DFT code, 2 runs (97 atoms): 63 to 68 s each on 16 vCPUs (AMD EPYC).", "RPA+ single point on r²SCAN's orbitals, in the DFT code, 2 runs (97 atoms): 1,725 to 1,731 s each on 32 vCPUs (AMD EPYC).", "RPA+ single point on HSE06's orbitals, in the DFT code, 2 runs (97 atoms): 2,103 to 2,419 s each on 32 vCPUs (AMD EPYC).", "CCSD(T) within RPA+ single point on HSE06's orbitals, in the DFT code, 2 runs (97 atoms): 7,624 to 8,973 s each on 60 vCPUs (Intel Xeon)."]}